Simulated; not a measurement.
{"property": "core-level binding energies and their shifts (XPS)", "surface": "amorphous SiO₂ with 2.1 OSiMe₃ and 2.1 OH per nm²", "species": "MoF6 (molybdenum hexafluoride), after a reaction on the surface. It is split into CH3F5Mo (with CH3 from the slab, with no bond to the surface) and F (bonded to the surface's Si). Within the adsorbate 1 Mo–F bond opened. Within the slab 1 Si–C bond opened.", "structure_from": "r²SCAN+rVV10 in our DFT code relaxed it, after a search with a learned potential. That search was for the whole adsorbate and met this product on the way, so other products may lie lower, and the barrier to it wasn't calculated. In that functional it lies at -1.00 eV from the clean slab and the free adsorbate.", "series": ["Core levels of the products of the adsorption of compounds of Mo on amorphous SiO₂ with 2.1 OSiMe₃ and 2.1 OH per nm², changing the ligands"], "slab": "The slab was cut from a glass that the learned potential PET-MAD-S 1.6 quenched from the melt, and that r²SCAN+rVV10 relaxed to zero stress. Its lower part is held, and the cut bonds there are capped with H or OH. That potential chose which silanols to condense, and annealed the top, and r²SCAN+rVV10 then chose among several forms. SiMe₃ took the place of H in half of the silanols. Here its cell has 60 O, 32 Si, 36 H, 9 C, Mo and 6 F in all, on 1.45 nm², which makes 0.69 of the added species per nm². This is one patch of 1.5 nm² of one glass, whose sites differ from each other and from other patches'. It has strained small rings, and hollows about 5 Å deep. The clean face is metastable, as a rearranged form of a slab of 137 atoms lies about 0.1 eV lower in r²SCAN+rVV10.", "definition": "A binding energy is the energy that takes one electron out of that atom's core shell, with the other electrons relaxed and the nuclei held, as in the main line of an X-ray photoelectron spectrum (XPS). It counts from the clean face's vacuum level, with the substrate's own lines held where they are on the clean face, as spectra are aligned in practice. A measured spectrum counts from the sample's Fermi level, and so lies several eV lower, so it's the distances between the lines here, the substrate's included, that compare with one. A shift is this line less the other, so that a positive one is a higher binding energy. Its initial-state part is the change in the depth of the shell's Kohn–Sham level without a hole, and its final-state part is the rest, which is negative where the hole is better screened. Satellites, multiplets and vibrations are left out.", "method": "Plane-wave PAW DFT in VASP 6.6.1, in r²SCAN, HSE06 and PBEsol, all on that one structure, with a cutoff of 450 eV, real-space projectors, Gaussian smearing of 0.05 eV, the Γ point, and the Coulomb kernel cut off across the vacuum. The PAW files are O, Si_GW, H, C, Mo_sv and F. Each energy is the difference of two self-consistent total energies, with and without the hole (ΔSCF). The hole is spherical and has no spin, and the rest of the core is frozen. The runs have no spin. The electron leaves the slab. Our own classical correction turns the thin slab, with a hole in every cell, into a thick solid with one hole. It treats the hole as a charge in a layered dielectric (after Komsa and Pasquarello, Phys. Rev. Lett. 110, 095505, 2013), whose permittivity is the slab's own answer to a field in r²SCAN. With a hole the bands' fillings are held, with few or no empty bands, so VASP's warnings of too few bands and of their order are expected. The energy is minimised until a step gains under 3 meV, or for at most 16 steps (twice, if those still gain over 30), in PBEsol from the ground state's orbitals, and then in each other functional from the last one's. That aims at the state which grows out of the ground state, though where the hole pulls an empty level down, electrons can drift into it. Charges are Bader's, from critic2, and count the hole's own. They're only a rough guide to a shift, since a hole makes its atom's basin swell, and the border between two atoms of one element moves easily. So a species' gain of Bader electrons overstates what the hole draws from the slab, most of all where its atom is bonded to the surface. A bond here is a distance within about 0.4 Å of the sum of two covalent radii.", "scale": "", "known_errors": "Our lab check was on OH, water and small molecules on oxides, half of them on TiO₂. r²SCAN missed 14 measured shifts between two lines of one element in one sample by 0.30 eV on average, or 11% of their mean size (HSE06 by 0.31 eV and PBEsol by 0.29 eV), and by 1.1 at most, and had the right sign in 14 of the 14 of 0.2 eV or more. It missed 4 distances between lines of unlike elements by 0.34 eV on average, or 0.16% (HSE06 by 0.26 eV and PBEsol by 0.53 eV), and by 0.5 at most. That met our own marks. It had no case like this one, with such a species on this sort of substrate, so these values' errors may be larger. A transition metal's own line in a compound is less sure: r²SCAN missed 6 measured shifts of Ti, Cr, Fe and Co between gases by 0.45 eV on average, or 18% (HSE06 by 0.30 eV). The scale of Mo is set in a metallic crystal, and carries over to other materials less well. On such scales r²SCAN's binding energies of gases were off from measurements by -0.1 to +0.1 eV for Sn, -1.2 to -0.3 eV for Ti, -1.1 to -0.3 eV for Cr, +0.3 to +0.4 eV for Fe and +0.2 to +0.9 eV for Co (at most 0.3%), and no other element was tested. A distance between such a line and another element's has that error too, and shifts between like compounds should be surer. On the molecules by which we chose the PAW files, r²SCAN's shifts differed on average from those of all-electron PySCF, whose whole core relaxes, by 0.17 eV for Mo (3%; 4 molecules; 0.04 eV in the final-state part alone), 0.03 eV for F (3%; 8 molecules; 0.01 eV in the final-state part alone), 0.18 eV for Si (7%; 6 molecules; 0.11 eV in the final-state part alone), 0.05 eV for C (1%; 10 molecules; 0.03 eV in the final-state part alone) and 0.03 eV for O (2%; 8 molecules; 0.05 eV in the final-state part alone). In tests on a few insulators and semiconductors, a line moved by 0.03 eV on average and 0.16 at most with the holes twice as far apart, at the same coverage (21 holes, in PBEsol); by 0.03 eV on average and 0.10 at most with a thicker slab (9 holes, in PBEsol); by 0.01 eV on average and 0.08 at most with a finer k-mesh (15 holes, in PBEsol); by 0.03 eV on average and 0.13 at most with a cutoff of 600 eV and exact projectors (9 holes, in r²SCAN). Between our thin slabs of one compound, the distance of the substrate's own lines from each other varies by up to about 0.4 eV (0.7 in SrTiO₃). No shift of a surface species from a free molecule was checked against measurements, and such a one also has the error of the face's vacuum level. The lines are for this coverage, and include the field of the species in the other cells. In three PBEsol tests outside metals, a quarter of the coverage moved a line by 0.14 to 0.37 eV, or 14 to 27% of the species' change to the vacuum level. A line also depends on its structure: bonds 0.02 Å shorter moved one molecule's Hf 4f by 0.22 eV.", "substrate": {"about": "Its own lines are of a hole on one atom near the clean slab's middle, which is only 7 Å under its outermost atoms, moved by their initial-state shifts to the mean of that element's atoms there.", "binding_energy_eV": {"Si 2p3/2": {"r²SCAN": 108.38, "HSE06": 108.42, "PBEsol": 108.13}, "O 1s": {"r²SCAN": 537.58, "HSE06": 537.54, "PBEsol": 537.54}}, "standard_deviation_of_those_atoms'_levels_in_r²SCAN_eV": {"Si": 0.18, "O": 0.16}, "electronic_permittivity_in_the_slab's_middle_in_r²SCAN": 2.3, "change_of_the_vacuum_level_from_the_clean_face's_in_r²SCAN_eV": 0.41}, "lines": [{"line": "Mo 3d5/2", "atom": "Mo1", "which_is": "Mo in F5Mo, bonded to 5 F, and to C of the surface", "atoms_like_it_with_itself": 1, "bond_lengths_ang": {"F": [1.84, 1.85, 1.85, 1.86, 1.87], "surface C": [2.13]}, "height_over_the_clean_face's_outermost_heavy_atom_ang": -0.2, "doubt": "Its energy was slow to settle, probably as electrons drifted into a level that the hole pulls down. So every functional's value may include some or all of that transfer, and a measured line may be split, or lie higher. The functionals differ by over 1 eV, which is far more than usual.", "binding_energy_eV": {"r²SCAN": 239.55, "HSE06": 240.65, "PBEsol": 238.91}, "shifts": [{"from": "free MoF6's Mo bonded to 6 F", "eV": {"r²SCAN": -4.12, "HSE06": -4.18, "PBEsol": -4.0}, "initial-state_part_in_r²SCAN_eV": -2.28, "final-state_part_in_r²SCAN_eV": -1.84}], "in_r²SCAN": {"bader_charge_without_and_with_the_hole_e": [2.87, 2.51], "species'_gain_of_bader_electrons_with_the_hole": 0.76, "correction_for_the_hole's_images_already_included_eV": 2.44}}, {"line": "F 1s", "atom": "F2", "which_is": "F, bonded to Si of the surface", "atoms_like_it_with_itself": 1, "bond_lengths_ang": {"surface Si": [1.63]}, "height_over_the_clean_face's_outermost_heavy_atom_ang": -0.5, "binding_energy_eV": {"r²SCAN": 691.64, "HSE06": 691.54, "PBEsol": 691.52}, "shifts": [{"from": "free MoF6's F bonded to Mo", "eV": {"r²SCAN": -1.5, "HSE06": -1.67, "PBEsol": -1.58}, "initial-state_part_in_r²SCAN_eV": -1.66, "final-state_part_in_r²SCAN_eV": 0.16}], "in_r²SCAN": {"bader_charge_without_and_with_the_hole_e": [-0.85, -0.05], "species'_gain_of_bader_electrons_with_the_hole": 0.24, "correction_for_the_hole's_images_already_included_eV": 2.47}}, {"line": "F 1s", "atom": "F3", "which_is": "F in F5Mo, bonded to Mo", "atoms_like_it_with_itself": 5, "bond_lengths_ang": {"Mo": [1.84]}, "height_over_the_clean_face's_outermost_heavy_atom_ang": 1.4, "doubt": "Its energy was slow to settle, probably as electrons drifted into a level that the hole pulls down. So every functional's value may include some or all of that transfer, and a measured line may be split, or lie higher. ", "binding_energy_eV": {"r²SCAN": 690.65, "HSE06": 690.64, "PBEsol": 690.63}, "shifts": [{"from": "free MoF6's F bonded to Mo", "eV": {"r²SCAN": -2.49, "HSE06": -2.57, "PBEsol": -2.46}, "initial-state_part_in_r²SCAN_eV": -1.62, "final-state_part_in_r²SCAN_eV": -0.87}], "in_r²SCAN": {"bader_charge_without_and_with_the_hole_e": [-0.55, 0.06], "species'_gain_of_bader_electrons_with_the_hole": 0.28, "range_of_the_like_atoms'_initial-state_shifts_from_this_one_eV": [-0.05, 0.12], "correction_for_the_hole's_images_already_included_eV": 2.6}}, {"line": "Si 2p3/2", "atom": "Si4", "which_is": "surface Si bonded to O and 2 C, and to F of the species", "atoms_like_it_with_itself": 1, "bond_lengths_ang": {"O": [1.62], "C": [1.84, 1.84], "species F": [1.63]}, "height_over_the_clean_face's_outermost_heavy_atom_ang": -1.3, "binding_energy_eV": {"r²SCAN": 107.11, "HSE06": 107.13, "PBEsol": 106.96}, "shifts": [{"from": "the substrate's own line", "eV": {"r²SCAN": -1.27, "HSE06": -1.29, "PBEsol": -1.17}, "initial-state_part_in_r²SCAN_eV": -1.22, "final-state_part_in_r²SCAN_eV": -0.05}], "in_r²SCAN": {"bader_charge_without_and_with_the_hole_e": [3.01, 2.55], "correction_for_the_hole's_images_already_included_eV": 2.43}}, {"line": "C 1s", "atom": "C5", "which_is": "surface C bonded to 3 H, and to Mo of the species", "atoms_like_it_with_itself": 1, "bond_lengths_ang": {"H": [1.08, 1.09, 1.09], "species Mo": [2.13]}, "height_over_the_clean_face's_outermost_heavy_atom_ang": -1.0, "binding_energy_eV": {"r²SCAN": 289.35, "HSE06": 289.56, "PBEsol": 289.27}, "in_r²SCAN": {"bader_charge_without_and_with_the_hole_e": [-0.33, -1.14], "correction_for_the_hole's_images_already_included_eV": 2.48}}], "agreement_of_the_functionals": {"shifts_whose_sign_they_agree_on": 4, "shifts_whose_sign_they_disagree_on": 0, "their_mean_span": "0.14 eV, or 6% of the shifts' mean size"}, "clean_face's_top_atoms'_binding_energies_in_r²SCAN_eV": ["C bonded to 3 H and Si, 0.3 Å deep: 289.12", "Si bonded to O and 3 C, 1.4 Å deep: 105.89", "Si bonded to 4 O, 3.9 Å deep: 107.62", "Si bonded to 4 O, 4.1 Å deep: 108.18"], "structure": {"about": "In Å, with z along the outward normal. The atoms with lines are numbered, and the rest of the species and the slab's nearest atoms follow.", "cell_ang": [[12.048, 0.0, 0.0], [-0.184, 12.041, 0.0], [0.0, 0.0, 24.0]], "atoms": ["Mo1 0.00 0.00 0.00", "F2 -2.31 -1.02 -0.33", "F3 -0.93 0.17 1.58", "Si4 -3.05 -2.25 -1.11", "C5 1.44 1.33 -0.83", "F 0.20 -1.84 0.09", "F -1.11 1.41 -0.46", "F 1.44 -0.06 1.16", "F -0.16 -0.42 -1.81", "H 1.01 1.79 -1.71", "H 1.68 2.05 -0.05", "H 2.30 0.70 -1.06", "O -3.36 -1.71 -2.61", "C -4.60 -2.55 -0.17", "C -1.86 -3.64 -1.24", "H 1.03 -2.40 -2.46", "H -2.32 -4.46 -1.81", "H -5.21 -1.64 -0.16", "H -0.96 -3.32 -1.77", "H -5.19 -3.34 -0.64", "H -4.39 -2.84 0.86", "H -1.56 -4.02 -0.27", "H 2.74 -2.12 0.37", "H -1.75 4.03 0.06", "H -1.46 3.94 -1.67", "O -0.87 0.15 -4.71", "H 1.16 -4.71 -0.17", "O -2.73 0.80 -3.04", "Si -3.63 -0.46 -3.57", "C -1.91 4.55 -0.89", "Si -1.66 1.43 -4.06", "O -0.53 2.45 -3.52", "C 1.90 -2.90 -2.87"]}, "run_times": ["the ground state of a slab in VASP, in PBEsol and then r²SCAN and then HSE06, with its answer to a field (144 atoms): 1,333 s on 16 vCPUs (AMD EPYC).", "a core hole of a slab in VASP, in PBEsol and then r²SCAN and then HSE06, 5 runs (144 atoms): 672 to 1,383 s each on 16 vCPUs (AMD EPYC, Intel Xeon)."]}